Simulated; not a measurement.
{"formula": "K3MnCrO8", "space_group": "R3m", "property": "infrared spectrum", "method": {"name": "r²SCAN, from the harmonic vibrations at Γ and the Born charges", "program": "dft", "known_error": "In our tests of r²SCAN on 200 measured infrared and Raman lines of 41 crystals, half of the frequencies were within 1.6% and nine in ten within 7%, soft ones worst, but no intensity was compared with a measurement."}, "notes": ["By symmetry, the optical modes are 10A1 + 12E, seen in both Raman and infrared spectra; and 2A2, seen in neither.", "Only a few kinds of bond are examined in naming a mode's motion, so it may also stretch others.", "The lines are at their harmonic, transverse frequencies. Stability away from Γ wasn't calculated. Intensities are areas, averaged over directions and for a mole of the formula as it's written. A relative one has the largest as 100, and is null where symmetry forbids the line. Brackets give the direction of the field that is absorbed. Only the main shares of the kinetic energy are given."], "values": {"infrared_active_lines": 22, "strongest_line_cm-1": 904, "its_intensity_km_per_mol": 1402, "total_intensity_km_per_mol": 4178, "highest_polar_longitudinal_frequency_cm-1": 1027, "lines": [{"frequency_cm-1": 48, "symmetry": "E (⊥ c)", "relative_intensity": 3, "raman_active": true, "kinetic_energy": "O 50%, K 48%"}, {"frequency_cm-1": 63, "symmetry": "A2", "relative_intensity": null, "raman_active": false, "kinetic_energy": "O 100%"}, {"frequency_cm-1": 79, "symmetry": "E (⊥ c)", "relative_intensity": 0, "raman_active": true, "kinetic_energy": "O 53%, Mn 25%, Cr 16%"}, {"frequency_cm-1": 105, "symmetry": "A2", "relative_intensity": null, "raman_active": false, "kinetic_energy": "O 100%"}, {"frequency_cm-1": 108, "symmetry": "A1 (∥ c)", "relative_intensity": 0, "raman_active": true, "kinetic_energy": "K 34%, O 33%, Mn 20%"}, {"frequency_cm-1": 111, "symmetry": "E (⊥ c)", "relative_intensity": 0, "raman_active": true, "kinetic_energy": "O 81%, K 18%"}, {"frequency_cm-1": 115, "symmetry": "E (⊥ c)", "relative_intensity": 14, "raman_active": true, "kinetic_energy": "K 75%, O 17%"}, {"frequency_cm-1": 131, "symmetry": "E (⊥ c)", "relative_intensity": 6, "raman_active": true, "kinetic_energy": "K 82%, O 15%"}, {"frequency_cm-1": 151, "symmetry": "E (⊥ c)", "relative_intensity": 8, "raman_active": true, "kinetic_energy": "O 59%, K 37%"}, {"frequency_cm-1": 151, "symmetry": "A1 (∥ c)", "relative_intensity": 0, "raman_active": true, "kinetic_energy": "K 71%, O 16%"}, {"frequency_cm-1": 157, "symmetry": "A1 (∥ c)", "relative_intensity": 10, "raman_active": true, "kinetic_energy": "K 80%"}, {"frequency_cm-1": 171, "symmetry": "A1 (∥ c)", "relative_intensity": 4, "raman_active": true, "kinetic_energy": "K 81%"}, {"frequency_cm-1": 361, "symmetry": "E (⊥ c)", "relative_intensity": 0, "raman_active": true, "kinetic_energy": "O 100%"}, {"frequency_cm-1": 379, "symmetry": "E (⊥ c)", "relative_intensity": 0, "raman_active": true, "kinetic_energy": "O 100%"}, {"frequency_cm-1": 400, "symmetry": "E (⊥ c)", "relative_intensity": 1, "raman_active": true, "kinetic_energy": "O 77%, Cr 22%"}, {"frequency_cm-1": 415, "symmetry": "A1 (∥ c)", "relative_intensity": 2, "raman_active": true, "kinetic_energy": "O 80%"}, {"frequency_cm-1": 423, "symmetry": "A1 (∥ c)", "relative_intensity": 0, "raman_active": true, "kinetic_energy": "O 82%"}, {"frequency_cm-1": 424, "symmetry": "E (⊥ c)", "relative_intensity": 0, "raman_active": true, "kinetic_energy": "O 79%, Mn 20%"}, {"frequency_cm-1": 904, "symmetry": "E (⊥ c)", "relative_intensity": 100, "raman_active": true, "kinetic_energy": "O 66%, Cr 34%", "motion": "stretches Cr–O"}, {"frequency_cm-1": 911, "symmetry": "A1 (∥ c)", "relative_intensity": 1, "raman_active": true, "kinetic_energy": "O 99%", "motion": "stretches Cr–O"}, {"frequency_cm-1": 929, "symmetry": "A1 (∥ c)", "relative_intensity": 46, "raman_active": true, "kinetic_energy": "O 75%, Cr 25%", "motion": "stretches Cr–O"}, {"frequency_cm-1": 936, "symmetry": "A1 (∥ c)", "relative_intensity": 13, "raman_active": true, "kinetic_energy": "O 92%", "motion": "stretches Mn–O"}, {"frequency_cm-1": 969, "symmetry": "E (⊥ c)", "relative_intensity": 65, "raman_active": true, "kinetic_energy": "O 68%, Mn 32%", "motion": "stretches Mn–O"}, {"frequency_cm-1": 1009, "symmetry": "A1 (∥ c)", "relative_intensity": 23, "raman_active": true, "kinetic_energy": "O 69%, Mn 30%", "motion": "stretches Mn–O"}]}, "structure": {"cell": {"a": 5.755, "c": 21.16}, "sites": [["K", "3a", 0, 0, 0], ["K", "3a", 0, 0, 0.1935], ["K", "3a", 0, 0, 0.4054], ["Mn", "3a", 0, 0, 0.6066], ["Cr", "3a", 0, 0, 0.7921], ["O", "3a", 0, 0, 0.5316], ["O", "3a", 0, 0, 0.8696], ["O", "9b", 0.1547, 0.8453, 0.7653], ["O", "9b", 0.1821, 0.8179, 0.2984]], "relaxed_in": "r²SCAN", "starting_structure": "a calculated one from the Materials Project"}, "ground_state": {"method": "r²SCAN", "program": "dft", "energy_above_hull_meV_per_atom": 8, "magnetic_order": "none"}, "notes_on_the_results": {"notes": ["The Born charges, as means over directions and each element's atoms, are 1.31 for K, 2.36 for Mn, 2.83 for Cr and −1.14 for O. A line's dipole needn't follow from the mean Born charges, since their principal values run from 1.03 to 1.53 for K and from −2.69 to −0.30 for O.", "The remaining notes are on the crystal's structure and ground state.", "At its size, the gap in r²SCAN is typically 20 to 40% too narrow, by our tests, and can be under half the real one."]}, "run_times": {"this_property": ["r²SCAN DFPT Γ-point phonons, permittivity and Born charges with their ground state (13 atoms, 128 k-points, further k-points of its own for the field's response): 52 s on 16 vCPUs (AMD EPYC)."]}}